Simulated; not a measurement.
{"title": "Further dissociation, on bare Co(0001): first CoCp(CO)₂ dissociates at its bond to CO; and in this step the fragment gives CO to the face", "sort": "further dissociation", "process": "Steps of this sort occur in chemical vapour and atomic layer deposition. These molecules and this surface are one of many combinations that were calculated for comparison, and need not be a working process.", "equation": "Co(C₅H₅)(CO)* → Co(C₅H₅)* + CO*", "notation": "A star marks what is bound to the surface. Cp is cyclopentadienyl and CO is carbonyl.", "surface": "bare Co(0001), carrying the product of CoCp(CO)₂ → Co(C₅H₅)(CO)* + CO*. Its Co atom is bonded to four Co of the face's own", "molecules": ["CoCp(CO)₂, dicarbonyl(cyclopentadienyl)cobalt"], "series": [{"series": "on several surfaces: first CoCp(CO)₂ dissociates at its bond to CO; and in this step the fragment gives CO to the face", "what_changes": "the surface", "here": "bare Co(0001)"}, {"series": "on bare Co(0001): CoCp(CO)₂ loses one CO after another, the first as it arrives from the gas", "what_changes": "the number of ligands already lost", "here": 1}], "method": {"slab": "The slab was cut from the bulk crystal, with 4 atomic layers. The lowest 2 are held at the bulk's places. The cell has r²SCAN+rVV10's own lattice constants. For this record DFT relaxed all but the 32 held atoms of the slab's 79 (Co₆₅C₇H₅O₂), in a periodic cell of 9.85 by 9.85 Å at 120° (0.84 nm²) that is 22.5 Å high.", "dft": "Plane-wave PAW DFT in our DFT code, with a cutoff of 540 eV (around which the plane waves fade out), a 3×3 mesh of k-points shifted from Γ by 0.5 and 0.5 of a step, Gaussian smearing of 0.2 eV and a dipole correction. Structures were converged on r²SCAN+rVV10's own forces, to 0.03 eV/Å unless a doubt says otherwise, by our optimiser, in which a learned potential only chooses the next point. Each energy is then a single point with a search for lower electronic states, magnetic ones included. That search keeps the metal's magnetic order.", "search": "Paths were searched with the potential PET-MAD (PET-MAD-S 1.6, learned from r²SCAN without spin), with D3(BJ) added. From 3 choices of reacting atoms it relaxed 189 poses with the bonds half made, tried to climb from 1 of them to saddles, and drove the bonds from 20 other starts, and found 19 paths, repeats included. The choices were of these sorts: towards a Co atom bonded to one C and ten Co; towards a Co atom bonded to one C, nine Co and one O. A second learned potential made 115 further searches for saddles. 3 of the lowest paths were then tried in DFT. The record gives one that runs downhill from the gas if there is one, and otherwise the lowest, preferring those without side reactions. Each saddle has a negative curvature in DFT, and was followed down on both sides. A lower path, or another reaction altogether, may exist.", "zero_point_terms": "They are harmonic, from the vibrations of 6 atoms at and around the reacting bonds, with all the others held. Each is for r²SCAN+rVV10's own states, and needn't suit a method whose value is between others.", "warnings": "The optimiser's points go through the program's interface for dynamics, which can warn of a trajectory's energy whenever the search jumps to an unrelated structure. A real change of electronic state at a given structure shows against its single point, and is then listed as a doubt."}, "known_errors": ["This sort of step hasn't been checked against measurements. Where 17 of our saddles' energies from the gas were set against experiments, mostly for small molecules on silicon and metals, r²SCAN+rVV10 was off by 0.38 eV on average (70% of their mean size), and too low in 16. On the same structures the error was 0.30 eV (55%) in rev-vdW-DF2, 0.28 eV (51%) in RPBE.", "In 97 random steps of this kind, searched with one potential, a second search with twice the tries found a path more than 0.1 eV lower, or one with no barrier, in 16, where barriers averaged 0.9 eV. Three slower ones hadn't ended, and neither search can find a mechanism that wasn't among its routes.", "On our structures, mostly of non-metals, VASP's single points repeated 133 of r²SCAN+rVV10's barriers to 0.008 eV on average (1% of their mean size), and 159 reaction energies to 0.012 eV (1%). A finer k-mesh moved such values by under 0.01 eV on average (under 1%), and by 0.17 eV at most.", "Energies are electronic ones, extrapolated to no smearing, with no zero-point, thermal or entropy terms and no spin–orbit coupling. They hold for this slab and coverage, and the slab's size wasn't varied for this case."], "reacting_bonds": {"site_and_mechanism": "towards a Co atom bonded to one C, nine Co and one O", "bonds_to_break": ["Co65–C78"]}, "outcome": "One saddle was found on the path.", "values": [{"quantity": "barrier", "definition": "The energy of the saddle less that of the surface before the step.", "eV": {"r²SCAN+rVV10": 0.31, "rev-vdW-DF2": 0.46, "RPBE": 0.21}, "agreement": "The slab's 2 methods with dispersion span 0.15 eV, or 48% of r²SCAN+rVV10's value.", "zero_point_term_to_add_eV": {"r²SCAN+rVV10": -0.02}}, {"quantity": "reverse barrier", "definition": "The energy of the saddle less that of intermediate 2.", "eV": {"r²SCAN+rVV10": 0.42, "rev-vdW-DF2": 0.29, "RPBE": 0.34}, "agreement": "The slab's 2 methods with dispersion span 0.13 eV, or 31% of r²SCAN+rVV10's value.", "zero_point_term_to_add_eV": {"r²SCAN+rVV10": 0.0}}, {"quantity": "reaction energy", "definition": "The energy of the path's end less that of the surface before the step. It's negative where the step releases energy. The product is the minimum in which this path ends, and may not be the lowest.", "eV": {"r²SCAN+rVV10": 0.02, "rev-vdW-DF2": 0.23, "RPBE": -0.02}, "agreement": "The slab's 2 methods with dispersion agree on the sign, and span 0.21 eV.", "zero_point_term_to_add_eV": {"r²SCAN+rVV10": -0.03}}, {"quantity": "reaction energy to the lowest product found", "definition": "The same equation's energy, to the lowest product found, which DFT relaxed from a like state that this or another case had reached on the same face. This case's series take this value. In it Co65 is bonded to C68, C67, C66, C69, C70, Co55, Co51 and Co50; C78 is bonded to O79, Co56, Co57 and Co53.", "eV": {"r²SCAN+rVV10": -0.11, "rev-vdW-DF2": 0.17, "RPBE": -0.13}}], "rate_constants": {"about": "log₁₀ of rates in s⁻¹ over one saddle at one site, by harmonic transition-state theory. Each takes its method's energies, and r²SCAN+rVV10's quantum vibrations of the atoms that the zero-point terms cover, with those under 50 cm⁻¹ raised to that. The spread is that of the methods with dispersion. It isn't the whole error, since tunnelling, other paths, anharmonic motion and the other atoms' entropy are left out. None is given where a barrier is too low for the theory, or from a molecule that the method binds by under 3kT. They haven't been checked against measurements, and aren't rates of growth or etching.", "tables": [{"of": "From the surface before the step over the saddle.", "rates": [{"celsius": 100, "log10_per_second": {"r²SCAN+rVV10": 9.4, "rev-vdW-DF2": 7.4, "RPBE": 10.7}, "spread_in_decades": 2.0}, {"celsius": 200, "log10_per_second": {"r²SCAN+rVV10": 10.4, "rev-vdW-DF2": 8.8, "RPBE": 11.4}, "spread_in_decades": 1.6}, {"celsius": 300, "log10_per_second": {"r²SCAN+rVV10": 11.0, "rev-vdW-DF2": 9.7, "RPBE": 11.8}, "spread_in_decades": 1.3}, {"celsius": 400, "log10_per_second": {"r²SCAN+rVV10": 11.4, "rev-vdW-DF2": 10.3, "RPBE": 12.1}, "spread_in_decades": 1.1}]}, {"of": "Backwards from intermediate 2 over the saddle.", "rates": [{"celsius": 100, "log10_per_second": {"r²SCAN+rVV10": 7.1, "rev-vdW-DF2": 8.9, "RPBE": 8.2}, "spread_in_decades": 1.8}, {"celsius": 200, "log10_per_second": {"r²SCAN+rVV10": 8.3, "rev-vdW-DF2": 9.7, "RPBE": 9.2}, "spread_in_decades": 1.4}, {"celsius": 300, "log10_per_second": {"r²SCAN+rVV10": 9.1, "rev-vdW-DF2": 10.3, "RPBE": 9.8}, "spread_in_decades": 1.2}, {"celsius": 400, "log10_per_second": {"r²SCAN+rVV10": 9.7, "rev-vdW-DF2": 10.7, "RPBE": 10.3}, "spread_in_decades": 1.0}]}]}, "notes": ["Where two minima follow each other on the path, the saddle between them wasn't located. They can differ in conformation or in bonding."], "states": {"about": "All of these are r²SCAN+rVV10's, unless a key names another method. An atom's number is its place in the cell, and a bonded neighbour is any atom within about 1.3 times the sum of the covalent radii, which at a saddle can be a mere contact. Energies count from the surface before the step, with any arriving gas far away. An imaginary wavenumber is from DFT's curvature along a direction that the optimiser's model gave, so its size is a lower limit. Stiff vibrations are the harmonic ones above 1300 cm⁻¹, of the atoms around the reacting bonds alone. Atoms' moments are Hirshfeld's. A d band's centre is taken from 10 eV below the Fermi level to 5 eV above. The dipole is the whole cell's, and is positive where its positive end is on top.", "in_order": [{"state": "the surface before the step", "is": "a minimum", "energy_eV": 0.0, "lengths_Å": {"Co65–C78": 1.8}, "stiff_vibrations_per_cm": [1536], "bonded_neighbours_Å": {"Co65": "C78 1.80, C70 2.08, C66 2.08, C69 2.11, C67 2.11, C68 2.12, Co51 2.31, Co56 2.39, Co52 2.70", "C78": "O79 1.23, Co65 1.80, Co56 2.04, Co52 2.07, Co53 2.20"}, "bader_charges_e": {"Co65": 0.47, "C78": 0.41}, "moments_muB": {"cell": 114.84, "Co65": 0.76, "C78": -0.11}, "work_function_eV": 4.49, "d_band_centres_from_the_fermi_level_eV": {"Co65": -1.5}, "cell's_moment_by_method_muB": {"r²SCAN+rVV10": 114.8, "rev-vdW-DF2": 105.1, "RPBE": 106.2}, "dipole_e_Å": 0.31}, {"state": "the path's start", "is": "a minimum", "energy_eV": 0.0, "lengths_Å": {"Co65–C78": 1.8}}, {"state": "intermediate 1", "is": "a minimum", "energy_eV": 0.13, "lengths_Å": {"Co65–C78": 1.91}, "other_bonds_since_the_reactants": "Co52–Co65, Co52–C78, Co53–C78 and Co53–O79 parted"}, {"state": "the saddle", "is": "a saddle", "energy_eV": 0.31, "lengths_Å": {"Co65–C78": 2.62}, "imaginary_wavenumber_per_cm": 77, "stiff_vibrations_per_cm": [1894], "bonded_neighbours_Å": {"Co65": "C70 2.17, C68 2.17, C69 2.18, C66 2.18, C67 2.18, Co51 2.30, Co55 2.30, Co56 2.42", "C78": "O79 1.17, Co56 1.74"}, "bader_charges_e": {"Co65": 0.47, "C78": 0.73}, "moments_muB": {"cell": 115.75, "Co65": 1.83, "C78": -0.07}, "work_function_eV": 4.72, "dipole_e_Å": 0.2, "other_bonds_since_the_reactants": "Co55–Co65 formed, and Co52–Co65, Co52–C78 and Co53–O79 parted"}, {"state": "intermediate 2", "is": "a minimum", "energy_eV": -0.11, "lengths_Å": {"Co65–C78": 4.25}, "stiff_vibrations_per_cm": [1765], "bonded_neighbours_Å": {"Co65": "C68 2.16, C69 2.16, C67 2.16, C70 2.16, C66 2.17, Co55 2.27, Co51 2.27, Co50 2.28", "C78": "O79 1.18, Co56 1.97, Co53 1.98, Co57 1.98"}, "bader_charges_e": {"Co65": 0.33, "C78": 0.56}, "moments_muB": {"cell": 115.98, "Co65": 1.76, "C78": -0.09}, "work_function_eV": 4.88, "dipole_e_Å": 0.13, "other_bonds_since_the_reactants": "Co50–Co65, Co55–Co65 and Co57–C78 formed, and Co52–Co65, Co52–C78, Co53–O79 and Co56–Co65 parted"}, {"state": "the path's end", "is": "a minimum", "energy_eV": 0.02, "lengths_Å": {"Co65–C78": 4.04}, "stiff_vibrations_per_cm": [1792], "bonded_neighbours_Å": {"Co65": "C70 2.16, C66 2.16, C67 2.17, C69 2.17, C68 2.17, Co50 2.26, Co55 2.28, Co51 2.29", "C78": "O79 1.18, Co53 1.86, Co56 1.99, Co52 2.26"}, "bader_charges_e": {"Co65": 0.34, "C78": 0.62}, "moments_muB": {"cell": 115.79, "Co65": 1.77, "C78": -0.09}, "work_function_eV": 4.88, "dipole_e_Å": 0.13, "other_bonds_since_the_reactants": "Co50–Co65 and Co55–Co65 formed, and Co52–Co65, Co53–O79 and Co56–Co65 parted"}]}, "structures": {"about": "Positions in Å of the reacting groups and the atoms that hold them, with the vacuum along +z. The slab is periodic in its plane, so two bonded atoms may be printed a cell apart. The minima and saddles are r²SCAN+rVV10's.", "the path's start": "Co52 -2.41 7.06 12.13; Co53 -1.24 9.29 12.07; Co56 0.05 7.13 12.00; Co65 -0.73 5.98 13.94; C78 -1.09 7.70 13.59; O79 -1.23 8.79 14.13", "the saddle": "Co52 -2.46 7.10 11.98; Co53 -1.24 9.27 12.00; Co56 0.00 7.14 12.19; Co65 -0.01 5.38 13.85; C78 -0.03 7.99 13.71; O79 -0.05 8.54 14.74", "the path's end": "Co52 -2.47 7.10 12.02; Co53 -1.23 9.26 12.05; Co56 -0.01 7.08 12.13; Co65 0.03 4.21 13.71; C78 -1.06 8.09 13.49; O79 -1.18 7.97 14.65"}, "run_times": ["search for the lowest product with the learned potential PET-MAD and D3(BJ), 2 runs (79 atoms): 318 to 621 s each on 16 vCPUs (AMD EPYC).", "first guesses at the step's saddles with the learned potential PET-MAD and D3(BJ), 2 runs (79 atoms): 297 to 861 s each on 16 vCPUs (AMD EPYC).", "relaxations with a learned potential, and not DFT, 2 runs (79 atoms): 9 to 57 s each on one shared H100.", "checks of the proposed structures with the learned potential PET-MAD and D3(BJ), 3 runs (79 atoms): 32 to 173 s each on 8 vCPUs (AMD EPYC).", "r²SCAN+rVV10 relaxation in our DFT code, with the learned potential PET-OMat choosing the steps (64 atoms): 409 s on 16 vCPUs (AMD EPYC).", "r²SCAN+rVV10 single point in our DFT code, with a search for lower electronic states, 15 runs (64 to 79 atoms): 281 to 861 s each on 16 vCPUs (AMD EPYC, Intel Xeon, Intel Xeon 6975P-C).", "r²SCAN+rVV10 relaxation of a molecule in our DFT code, with the learned potential PET-MAD choosing the steps, 2 runs (15 atoms): 43 to 126 s each on 8 vCPUs (AMD EPYC).", "r²SCAN+rVV10 single point of a molecule in our DFT code, with a search for lower electronic states (15 atoms): 55 s on 8 vCPUs (AMD EPYC).", "r²SCAN+rVV10 relaxation in our DFT code, with the learned potential PET-MAD choosing the steps, 9 runs (79 atoms): 498 to 2,653 s each on 16 vCPUs (AMD EPYC, Intel Xeon).", "search for the step's paths with the learned potential PET-MAD and D3(BJ) (79 atoms): 2,417 s on 16 vCPUs (AMD EPYC).", "searches for saddles and their ends with a learned potential, and not DFT, 3 runs (79 atoms): 2 to 73 s each on one shared H100.", "turning groups about their bonds, with no energies: 2 s on 4 vCPUs (AMD EPYC).", "r²SCAN+rVV10 search for saddles and their ends in our DFT code, with the learned potential PET-MAD choosing the steps (79 atoms): 28,097 s on 16 vCPUs (AMD EPYC).", "rev-vdW-DF2 single point in our DFT code, with a search for lower electronic states, 2 runs (79 atoms): 343 to 480 s each on 16 vCPUs (AMD EPYC, Intel Xeon).", "RPBE single point in our DFT code, with a search for lower electronic states, 2 runs (79 atoms): 263 to 331 s each on 16 vCPUs (AMD EPYC 9755, Intel Xeon 6975P-C).", "rev-vdW-DF2 single points on 3 structures in our DFT code, with a search for lower electronic states (79 atoms): 523 s on 16 vCPUs (AMD EPYC).", "RPBE single points on 3 structures in our DFT code, with a search for lower electronic states (79 atoms): 2,017 s on 16 vCPUs (Intel Xeon).", "r²SCAN+rVV10 force constants by finite differences in our DFT code, 4 runs (79 atoms): 1,469 to 5,745 s each on 16 vCPUs (AMD EPYC, Intel Xeon)."]}